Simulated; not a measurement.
{"formula": "Sr3Au4In", "space_group": "Immm", "property": "plasma frequency and Fermi velocity", "method": {"name": "r²SCAN", "program": "The DFT code and BoltzTraP2 26.3.1", "known_error": "In our tests on 28 metals, its plasma frequencies missed the measured ones by 13% in the median and were mostly too high, most of all in the magnets Fe and FeSn, at 1.7 and 2.6 times the measured."}, "notes": ["BoltzTraP2 interpolated the bands from 1173 irreducible k-points. The sums over the Fermi surface are at 300 K, without spin–orbit coupling. The plasma frequency is Drude's, unscreened. All electrons are taken to have one mean free path λ, which isn't calculated. Correlations that make electrons heavier are left out."], "structure": {"cell": {"a": 4.41, "b": 6.934, "c": 15.45}, "sites": [["Sr", "2a", 0, 0, 0], ["Sr", "4j", 0.5, 0, 0.3109], ["Au", "8l", 0, 0.3013, 0.3789], ["In", "2c", 0.5, 0.5, 0]], "relaxed_in": "r²SCAN", "starting_structure": "a calculated one from the Alexandria database"}, "values": {"plasma_frequency_eV": 4.52, "rms_fermi_velocity_1e5_m_per_s": 6.87, "resistivity_times_mean_free_path_1e-16_ohm_m2": 18.2, "lowest_plasma_frequency_eV": 2.73, "highest_plasma_frequency_eV": 6.49, "resistivity_times_mean_free_path_along_best_axis_1e-16_ohm_m2": 9.52, "resistivity_times_mean_free_path_along_worst_axis_1e-16_ohm_m2": 43.2}, "ground_state": {"method": "r²SCAN", "program": "dft", "energy_above_hull_meV_per_atom": 95, "magnetic_order": "none"}, "notes_on_the_results": {"notes": ["The plasma frequency is 6.49 eV along b, 3.43 along a and 2.73 along c, with a root mean square of 4.52. On their own k-mesh, these sums have 0.49 states per eV and atom at the Fermi level.", "The resistivity times λ is 9.52 × 10⁻¹⁶ Ω m² along b, 27.0 along a and 43.2 along c, with a harmonic mean of 18.2."]}, "run_times": {"this_property": ["r²SCAN single point with band energies (8 atoms, 192 k-points, bands at 77 k-points): 22 s on 4 vCPUs (AMD EPYC).", "r²SCAN single point with band energies, 6 runs (8 atoms, 192 k-points): from 13 s (bands at 171 k-points) to 23 s (bands at 320 k-points) on 16 vCPUs, summing to 1.9 min.", "BoltzTraP2, band interpolation and Boltzmann transport, 4 runs (8 atoms): from 6 s (5 bands, 77 irreducible k-points) to 14 s (6 bands, 1,173 irreducible k-points) on 4 vCPUs (AMD EPYC), summing to 33 s.", "Together these used 33 vCPU-minutes."]}}